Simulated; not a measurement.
{"series": "Loss of Et from SiEtZ3 as a radical, in the gas", "what_changes": "the ligand Z, which stays", "about": "These values are gathered from the members' own records, and the series may have further members that aren't given here. A pair of members is compared in the methods that have both. The methods disagree on it if two put it in opposite orders, each by more than any stated margin, and it's otherwise too close to tell if one is within that margin. Signs are counted likewise. A percentage is null where the mean size is within the margin. Agreement between methods doesn't show that they're right.", "quantities": [{"quantity": "the reaction's enthalpy at 298 K, in kJ/mol", "methods_and_checks": ["Single points, in Gaussian bases, on PBE0-D3(BJ) structures, with shared vibrational and spin–orbit terms. CCSD(T) is in a triple-zeta basis, with MP2's correction to quadruple zeta. A member may never have been made. The check that follows covers only the members that are marked as within it. On 36 measured main-group bond enthalpies (nearly all to H, halogens or alkyls, and none of them to Ga or In), ωB97M-V is off by a mean of 10 kJ/mol (3.1%), and passes the marks that were set beforehand."], "members": [{"member": "SiH3Et (Z = H)", "note": "It's within the check.", "ωB97M-V": 357.7, "PBE0-D3(BJ)": 338.1, "r²SCAN-D4": 320.1, "ωB97M(2)": 359.1, "CCSD(T)": 350.8}, {"member": "SiMe3Et (Z = Me)", "note": "It's within the check.", "ωB97M-V": 376.0, "PBE0-D3(BJ)": 350.9, "r²SCAN-D4": 334.2, "ωB97M(2)": 375.2, "CCSD(T)": 368.3}, {"member": "SiEt4 (Z = Et)", "note": "It's within the check.", "ωB97M-V": 376.9, "PBE0-D3(BJ)": 350.9, "r²SCAN-D4": 333.7, "ωB97M(2)": 374.9, "CCSD(T)": 368.1}, {"member": "SiEtF3 (Z = F)", "note": "It's within the check.", "ωB97M-V": 414.8, "PBE0-D3(BJ)": 391.8, "r²SCAN-D4": 375.0, "ωB97M(2)": 411.9, "CCSD(T)": 408.9}, {"member": "SiEtCl3 (Z = Cl)", "note": "It's within the check.", "ωB97M-V": 385.1, "PBE0-D3(BJ)": 362.2, "r²SCAN-D4": 343.0, "ωB97M(2)": 387.7, "CCSD(T)": 380.5}, {"member": "SiEt(NMe2)3 (Z = NMe2, dimethylamido)", "note": "It's within the check.", "ωB97M-V": 378.3, "PBE0-D3(BJ)": 349.8, "r²SCAN-D4": 329.5, "ωB97M(2)": 375.3, "CCSD(T)": 369.4}, {"member": "SiEt(OMe)3 (Z = OMe, methoxo)", "note": "It's within the check.", "ωB97M-V": 396.8, "PBE0-D3(BJ)": 371.1, "r²SCAN-D4": 352.1, "ωB97M(2)": 393.9, "CCSD(T)": 389.5}], "agreement": {"margin": 4.0, "all methods": {"on_each_member's_sign": {"agree": 7, "disagree": 0}, "on_each_pair's_order": {"agree": 18, "disagree": 0, "too_close_to_tell": 3}}, "PBE0-D3(BJ) against ωB97M-V": {"on_each_member's_sign": {"agree": 7, "disagree": 0}, "on_each_pair's_order": {"agree": 18, "disagree": 0, "too_close_to_tell": 3}, "mean_difference": -24.4, "mean_absolute_difference_as_percent_of_the_mean_size": 6.4, "mean_absolute_difference_in_changes_between_members_as_percent_of_their_mean_size": 16.1}, "r²SCAN-D4 against ωB97M-V": {"on_each_member's_sign": {"agree": 7, "disagree": 0}, "on_each_pair's_order": {"agree": 18, "disagree": 0, "too_close_to_tell": 3}, "mean_difference": -42.6, "mean_absolute_difference_as_percent_of_the_mean_size": 11.1, "mean_absolute_difference_in_changes_between_members_as_percent_of_their_mean_size": 20.3}, "ωB97M(2) against ωB97M-V": {"on_each_member's_sign": {"agree": 7, "disagree": 0}, "on_each_pair's_order": {"agree": 18, "disagree": 0, "too_close_to_tell": 3}, "mean_difference": -1.09, "mean_absolute_difference_as_percent_of_the_mean_size": 0.6, "mean_absolute_difference_in_changes_between_members_as_percent_of_their_mean_size": 12.4}, "CCSD(T) against ωB97M-V": {"on_each_member's_sign": {"agree": 7, "disagree": 0}, "on_each_pair's_order": {"agree": 18, "disagree": 0, "too_close_to_tell": 3}, "mean_difference": -7.16, "mean_absolute_difference_as_percent_of_the_mean_size": 1.9, "mean_absolute_difference_in_changes_between_members_as_percent_of_their_mean_size": 8.8}}}, {"quantity": "the length of the bond that breaks, in Å", "methods_and_checks": ["Relaxed in PBE0-D3(BJ), in the DFT code. On 33 measured gas-phase bond lengths, PBE0-D3(BJ) is off by a mean of 0.009 Å (0.5%), and passes the marks that were set beforehand."], "members": [{"member": "SiH3Et (Z = H)", "PBE0-D3(BJ)": 1.876}, {"member": "SiMe3Et (Z = Me)", "PBE0-D3(BJ)": 1.883}, {"member": "SiEt4 (Z = Et)", "PBE0-D3(BJ)": 1.884}, {"member": "SiEtF3 (Z = F)", "PBE0-D3(BJ)": 1.834}, {"member": "SiEtCl3 (Z = Cl)", "PBE0-D3(BJ)": 1.848}, {"member": "SiEt(NMe2)3 (Z = NMe2, dimethylamido)", "PBE0-D3(BJ)": 1.876}, {"member": "SiEt(OMe)3 (Z = OMe, methoxo)", "PBE0-D3(BJ)": 1.854}]}]}